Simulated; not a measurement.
{"formula": "Ni2Sb3", "space_group": "R-3c", "property": "Bader charges", "method": {"name": "r²SCAN, with Bader's analysis of the density", "program": "our DFT code", "known_error": "In our tests on over 100 crystals, our DFT code's and VASP's mean charges of an element differed by 0.01 e in the median, and by about 0.3 e at most, in perchlorates, where our DFT code's match a calculation with all the electrons."}, "notes": ["A Bader charge is not an oxidation state: in a salt it's usually smaller, and in an alloy it also counts how the atoms share the space.", "Our own script averages the atoms' charges, and gives any maximum of the density on a bond between two like atoms of a non-metal or metalloid to those atoms.", "Electrons between the atoms, as in an electride, count as an atom's unless the density has a maximum there.", "The values leave out spin–orbit coupling."], "structure": {"cell": {"a": 6.672, "c": 15.333}, "sites": [["Ni", "12c", 0, 0, 0.1625], ["Sb", "18e", 0.3347, 0, 0.25]], "relaxed_in": "r²SCAN", "starting_structure": "a calculated one from the Open Quantum Materials Database"}, "values": {"mean_charges_e": {"Ni": -0.26, "Sb": 0.17}, "mean_basin_volumes_Å3": {"Ni": 13.4, "Sb": 23.9}}, "ground_state": {"method": "r²SCAN", "program": "our DFT code", "energy_above_hull_meV_per_atom": 39, "magnetic_order": "none"}, "run_times": {"this_property": ["Our DFT code, r²SCAN single point with Bader charges (10 atoms, 8×8×8 k-mesh): 34 s on 4 vCPUs (AMD EPYC)."]}}